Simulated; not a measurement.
{"formula": "La2ScMg6", "space_group": "P6/mmm", "property": "Bader charges", "method": {"name": "r²SCAN, with Bader's analysis of the density", "program": "our DFT code", "known_error": "In our tests on over 100 crystals, our DFT code's and VASP's mean charges of an element differed by 0.01 e in the median, and by about 0.3 e at most, in perchlorates, where our DFT code's match a calculation with all the electrons."}, "notes": ["A Bader charge is not an oxidation state: in a salt it's usually smaller, and in an alloy it also counts how the atoms share the space.", "Our own script averages the atoms' charges, and gives any maximum of the density on a bond between two like atoms of a non-metal or metalloid to those atoms.", "Electrons between the atoms, as in an electride, count as an atom's unless the density has a maximum there."], "caution": "Some of these results are doubtful; see the notes after them.", "values": {"mean_charges_e": {"La": 0.39, "Sc": 0.45, "Mg": null}, "mean_basin_volumes_Å3": {"La": 32.3, "Sc": 23.9, "Mg": 21.9}, "electrons_outside_the_atoms_per_formula_unit": null}, "structure": {"cell": {"a": 9.182, "c": 3.296}, "sites": [["La", "2c", "1/3", "2/3", 0], ["Sc", "1a", 0, 0, 0], ["Mg", "6k", 0.3209, 0, 0.5]], "relaxed_in": "r²SCAN", "starting_structure": "a calculated one from the Alexandria database"}, "ground_state": {"method": "r²SCAN", "program": "our DFT code", "energy_above_hull_meV_per_atom": 70, "magnetic_order": "none"}, "notes_on_the_results": {"notes": ["The density has maxima away from the nuclei, whose 2.12 electrons per formula unit belong to no atom.", "Some are so faint that a small change of the density could remove them. Mg has +0.15 e with them and about −0.21 without, so its charge is not settled.", "The basins leave out 9% of the cell, where the density is under 0.001 electrons per bohr³ or belongs to no atom."]}, "run_times": {"this_property": ["Our DFT code, r²SCAN single point with Bader charges (9 atoms, 540 k-points): 36 s on 4 vCPUs (AMD EPYC)."]}}